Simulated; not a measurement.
{"fragment": "Ru(cyclo[C(C(CH3)2)CHCHC(CH3)CHCH])", "formula": "RuC10H13", "face": "Ru(10-11)", "about": "Part of a network of reactions for the thermal atomic layer deposition of Ru on itself. The slab was cut from the crystal at rev-vdW-DF2's lattice (a = 2.711, c = 4.276 Å), and is 6.5 Å thick, with its lowest 50% of atoms held. In rev-vdW-DF2 its surface energy is 10% above that of the lowest face that was tried, (0001). In rev-vdW-DF2's tests of this slab with Cl, CO and an adatom, a finer k-mesh than the energies' moved an energy of adsorption by up to 0.02 eV (1.0%), a wider cell (where the site was the same) by 0.008 eV (0.4%), and more held layers by 0.09 eV (4.8%), where the percentages are of those energies' mean size.", "method": "Plane-wave PAW DFT. rev-vdW-DF2 made the structures and vibrations, from starts that learned potentials proposed, and r²SCAN+rVV10, optB88-vdW and RPBE are single points on those structures. optB88-vdW is close kin to rev-vdW-DF2, so their agreement shows little, and RPBE has no dispersion, so it binds large fragments too weakly. A star marks what is adsorbed. Each fragment is alone in its cell on a clean face, where a film that grows is crowded and rough. Energies are electronic, with no zero-point energy unless they say so. The slab is Ru96, with its lowest 48 atoms held, in a cell of 1.59 nm² by 25 Å, with a dipole correction. Its k-mesh is 2×2 shifted for structures and 2×2 shifted for energies, which are extrapolated from a Gaussian smearing of 0.2 eV. Each energy had a search for lower electronic states. rev-vdW-DF2's also tested for a magnet, and the other methods have spin only where it found one. Free molecules and solids were relaxed in rev-vdW-DF2 too, in cells and meshes of their own, and each method has one cutoff for them and the slab. Atoms count as bonded within 1.22 times the sum of their covalent radii plus 0.1 Å, and hollows of different stacking aren't told apart. Wavenumbers are with the slab held still, so by the reduced mass the stretch of a bond to one of its atoms is too low, by up to about half where that atom is much the lighter.", "search": "The learned potential PET-MAD relaxed 112 starts, which were made by docking it at random sites. It then tried 96 changes to the lowest. Another learned potential relaxed 144 more starts. DFT relaxed 4 of the proposed structures.", "known_errors": ["Against 9 binding energies of H, O and small molecules on Ru, Rh and Ir, derived from measurements, the mean absolute error was 0.33 eV (29% of the mean size) in rev-vdW-DF2, 0.49 (43%) in r²SCAN+rVV10, 0.33 (29%) in optB88-vdW and 0.29 (25%) in RPBE. In rev-vdW-DF2, all of them were too strong. RPBE's error is mostly that of NH₃ and two alkanes, which it binds too weakly or not at all. In rev-vdW-DF2, 7 differences between them of over 0.2 eV (0.61 on average) were 25% off, and 100% had the right sign. So rev-vdW-DF2 missed our pass mark (0.2 eV and 25%, with differences under 50% off and 85% right in sign). Trends between faces are barely tested. No measured case had a halogen, a precursor or a large ligand, or was on Mo or a compound.", "In all 26 whole reactions that were checked against tabulated enthalpies (of metal halides, carbonyls and RuO₄), all four methods put the way from the gaseous precursor to the film too far uphill, by a mean 1.6 to 1.9 eV a molecule (47% to 57% of the mean size). Their spread doesn't show this error, and how it's shared among the steps is unknown.", "A random 75 early fragments were searched again, about three times as hard and from another seed. In rev-vdW-DF2 that found a state over 0.1 eV lower (3% of a mean formation energy) in 6 of them, by at most 0.8 eV. The larger ones among them had had about 50 to 65 starts on PET-MAD, where later ones have 112."], "first_starts_that_became_something_else_on_PET-MAD": {"Ru([CH3][C]12[CH][CH][C]([CH][CH]1)[C]2([CH3])[CH3])*": 3, "Ru(CH3C(CH3)CCHCHC(CH3)CHCH)*": 1, "Ru(cyclo[C(C(CH3)2)CCHC(CH3)CHCH])* + H*": 1, "Ru([CH3][C]1([CH3])[C]2[CH][CH]3[CH]([CH]2)[C]31[CH3])*": 1}, "formation_energy_eV": {"reaction": "Ru(solid) + 10 CH4(g) → Ru(cyclo[C(C(CH3)2)CHCHC(CH3)CHCH])* + 13.5 H2(g)", "rev-vdW-DF2": 6.73, "r²SCAN+rVV10": 7.5, "optB88-vdW": 6.78, "RPBE": 10.48, "range": "3.75 eV, 48% of their mean size (0.77 eV without RPBE)", "signs": "agree"}, "in_rev-vdW-DF2": {"bonded": "Ru to 5 Ru; C to 1 Ru (×5); C to 2 Ru", "bonds_to_the_slab_Å": {"Ru1–Ru(s)": [2.31, 2.35, 2.84, 2.86, 2.92], "C6–Ru(s)": [2.26], "C7–Ru(s)": [2.18], "C9–Ru(s)": [2.29], "C11–Ru(s)": [2.32], "C21–Ru(s)": [2.16], "C23–Ru(s)": [2.44, 2.46]}, "own_bonds_Å": {"C2–C6": 1.51, "C6–C7": 1.47, "C7–C9": 1.46, "C9–C11": 1.44, "Ru1–C12": 2.12, "C11–C12": 1.5, "C12–C13": 1.53, "C12–C17": 1.53, "C11–C21": 1.47, "C6–C23": 1.45, "C21–C23": 1.45}, "bader_charge_e": -0.41, "bader_charges_e": {"Ru1": 0.13, "C2": 0.02, "C6": -0.09, "C7": -0.12, "C9": -0.11, "C11": -0.08, "C12": -0.12, "C13": -0.01, "C17": 0.01, "C21": -0.12, "C23": -0.13}, "work_function_eV": {"clean": 5.2, "with_it": 4.24}, "d_band_centre_of_the_bonded_atoms_when_clean_eV": -1.38, "largest_move_of_a_slab_atom_Å": 0.18, "wavenumbers_cm-1": "51 78 81 121 122 151 170 181 193 210 231 247 262 285 308 330 357 379 415 427 471 490 550 567 633 639 731 765 796 842 855 862 915 919 948 955 987 1022 1040 1048 1111 1128 1134 1220 1242 1279 1293 1340 1348 1356 1359 1372 1388 1405 1418 1427 1431 1436 1451 2768 2883 2886 2895 2954 2961 2964 2992 2996 3009 3053 3070 3084", "poses_and_their_eV_above_it_on_the_structures_mesh": [["Ru to 5 Ru; C to 1 Ru (×5); C to 2 Ru", 0.0], ["Ru to 4 Ru; C to 1 Ru (×4); C to 2 Ru", 0.18], ["Ru to 4 Ru; C to 1 Ru (×4); H to 1 Ru; C to 2 Ru (×2)", 0.21], ["Ru to 4 Ru; C to 1 Ru (×5)", 0.36]], "structure_Å": "Ru1 0.00 0.00 1.40; C2 3.69 -6.01 2.68; H3 4.73 -6.18 2.32; H4 3.78 -5.76 3.75; H5 3.14 -6.97 2.59; C6 2.99 -4.89 1.93; C7 3.73 -3.62 1.90; H8 4.71 -3.64 2.38; C9 3.00 -2.36 2.09; H10 3.61 -1.53 2.45; C11 1.58 -2.31 2.31; C12 0.92 -1.13 2.95; C13 -0.34 -1.42 3.77; H14 -1.11 -1.96 3.21; H15 -0.79 -0.48 4.13; H16 -0.09 -2.01 4.67; C17 1.84 -0.15 3.68; H18 2.24 -0.61 4.60; H19 2.68 0.19 3.07; H20 1.28 0.75 3.98; C21 0.83 -3.57 2.14; H22 -0.13 -3.65 2.65; C23 1.55 -4.82 1.98; H24 1.03 -5.72 2.31; Ru(s) 1.37 0.89 -0.28; Ru(s) -0.60 -1.45 -0.29; Ru(s) -0.74 2.42 0.07; Ru(s) -2.48 0.34 0.07; Ru(s) 2.05 -1.65 0.14; Ru(s) 2.45 -5.50 -0.18; Ru(s) 4.12 -3.38 -0.23; Ru(s) 0.35 -3.85 0.06"}, "notes_on_the_results": {"doubts": ["It has a ring that lies on the slab, and holds its Ru by only one carbon, so it's well on the way to splitting."]}, "run_times": ["a search for a fragment's poses with the learned potential PET-MAD (120 atoms): 1,622 s on 16 vCPUs (AMD EPYC).", "relaxations with a learned potential, and not DFT (120 atoms): 37 s on one shared H100.", "rev-vdW-DF2 relaxation of a slab, 5 runs (96 to 120 atoms): 107 to 766 s each on 16 vCPUs (AMD EPYC, Intel Xeon).", "rev-vdW-DF2 single point on a slab, with a search for lower electronic states, 3 runs (96 to 120 atoms): 45 to 657 s each on 16 vCPUs (AMD EPYC, Intel Xeon).", "r²SCAN+rVV10 single point on a slab, with a search for lower electronic states, 2 runs (96 to 120 atoms): 422 to 577 s each on 16 vCPUs (Intel Xeon).", "optB88-vdW single point on a slab, with a search for lower electronic states, 2 runs (96 to 120 atoms): 58 to 73 s each on 16 vCPUs (AMD EPYC).", "RPBE single point on a slab, with a search for lower electronic states, 2 runs (96 to 120 atoms): 39 to 61 s each on 16 vCPUs (AMD EPYC).", "rev-vdW-DF2 force constants of an adsorbate by finite differences in the DFT code, 4 runs (120 atoms): 1,434 to 4,038 s each on 16 vCPUs (AMD EPYC, Intel Xeon)."]}